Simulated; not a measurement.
{"material": "amorphous SiO₂/largely crystalline HfO₂ with an oxide layer of 75% Zr and 25% Ti", "family": "dipole layers between amorphous silica and largely crystalline hafnia", "design": {"dopant": "Zr", "codopant": "Ti", "share": 25}, "added_cations_1e14_per_cm2": {"Ti": 1.81, "Zr": 5.44}, "method": "Learned potentials made this structure. NEP89 quenched the two films, and PET-MAD relaxed them, and then, with every mass set to 25 u, melted the middle of the stack at 5000 K, held it at 3200 K for 4.5 ps, cooled it to 1400 K in 9 ps and then to 100 K, and relaxed it. r²SCAN at 500 eV (PAW, Γ point, dipole correction) then relaxed it for up to 12 steps, towards 0.12 eV/Å. Atoms tagged 0 stayed where the potentials put them, and those tagged 2 moved as one body. The undoped stacks' and crystalline oxides' values were calculated beforehand in the DFT code, with the same PAW files. A threshold shift is the vacuum step of a blank, which is the same stack with a layer of HfO₂, less this stack's.", "check_against_measurements": "This method missed its check: for six elements, differences between mean shifts were 0.32 V off, where 0.25 was allowed and predicting no change gives 0.44. That supports a large change's direction, and not its size. The other quantities are unchecked. Measured with Ti alone, in other stacks: about +0.25 V for 1 nm of its oxide (Maeng et al., Applied Physics Letters 96, 082905, 2010). No measured shift was compared for Zr.", "limits": "There is no silicon channel, gate metal or fixed charge, and the layer was put at the interface by hand. The potentials have no explicit long-range electrostatics. PET-MAD's energies favour large dipoles more than r²SCAN's do, so it probably exaggerates differences between layers. The slab's free faces can set its gap. The melt's height is fixed by an assumed volume for each oxide, which the added thickness mostly repeats.", "note": "This is one small glass. Its step scatters from glass to glass by 0.6 to 1.2 V, depending on the layer, so only the mean of many is a prediction. A state's shares are as the DFT code divides it among the atoms, and another division would give other shares.", "zero_of_the_shifts": "The blank only adds HfO₂ to HfO₂, which should shift nothing, yet its vacuum step lies 0.26 ± 0.05 V from that of the stack with no layer, for an unknown cause. So the zero of these shifts is unsure by about that much, and those from the blank were mostly more negative than the measured ones. This layer's mean shift is negative from the blank and positive from the stack with no layer, so the calculation doesn't show which way it moves a threshold.", "threshold_shift_of_all_cells_V": {"mean": -0.047, "standard_error": 0.061, "cells": 127, "mean_from_the_stack_with_no_layer": 0.218}, "r2SCAN": {"vacuum_step_hafnia_less_silica_eV": -1.89, "slab_gap_eV": 3.035, "highest_filled_state_shares": {"Si": 0.03, "O": 0.96, "Hf": 0.0, "Zr": 0.01, "Ti": 0.0}, "lowest_empty_state_shares": {"Si": 0.01, "O": 0.19, "Hf": 0.01, "Zr": 0.02, "Ti": 0.76}, "threshold_shift_V": 0.649, "largest_force_left_eV_per_angstrom": 0.045, "dopants": {"Ti": {"effective_coordination_number": 4.29, "oxygen_bond_angstrom": 1.9, "share_of_its_oxygens_on_Si": 0.4, "share_of_its_oxygens_on_Hf": 0.5}, "Zr": {"effective_coordination_number": 5.63, "oxygen_bond_angstrom": 2.109, "share_of_its_oxygens_on_Si": 0.41, "share_of_its_oxygens_on_Hf": 0.62}}, "Si_O_Si_bridges": 39, "oxygens_on_one_Si": 18, "O_O_bonds": 0}, "structure_from_the_learned_potentials": {"cell_angstrom": [10.5, 10.5, 29.0], "elements": "Si Si O O O O Si Si O Si Si Si O O Si O O O O O Si Si Si O Si Si O O Si Si O Si O O O O O Si Si O O O O O O O O O O O Si O Si O O O Si O O O Si O O O O O O O O Si Si O O O O O Hf Hf Hf O O O Hf O O O O O Hf O Hf O Hf O O O O Hf O O Hf O Hf Hf Hf O O Hf Hf O Hf O O O O O Hf O O O O O Hf Hf Hf O Hf O Hf O O O O O O Hf O O O O O Hf O Hf O O O O O O O Zr O O Zr Zr O Zr Ti Zr O Ti O O O O O Zr", "tags": "111011101000100000101010100111110001000011100110010010100101111001100101112111111212122221212121122212221112112222121112212121122211112222221121111111111111111111111111", "positions_angstrom": [[2.251, 1.267, 12.089], [8.086, 1.131, 9.261], [1.799, 5.739, 9.627], [2.651, 1.291, 7.292], [6.502, 5.598, 16.09], [6.59, 0.182, 14.342], [5.318, 10.11, 15.182], [8.625, 1.405, 6.182], [4.529, 9.068, 14.224], [2.862, 2.906, 7.222], [1.826, 6.92, 8.575], [10.411, 3.842, 6.133], [6.037, 7.353, 12.582], [6.499, 3.457, 7.456], [7.624, 4.631, 7.5], [4.256, 3.054, 6.301], [7.015, 5.874, 6.676], [8.949, 10.359, 5.76], [8.3, 6.585, 12.472], [7.37, 8.236, 5.634], [8.001, 0.063, 13.551], [3.783, 0.12, 7.329], [2.208, 4.198, 9.857], [3.461, 9.398, 6.298], [8.939, 7.749, 15.775], [7.291, 8.768, 8.84], [8.755, 1.414, 7.826], [9.03, 3.61, 11.085], [10.244, 2.52, 10.781], [7.56, 3.851, 10.324], [1.336, 6.512, 16.154], [7.461, 7.878, 11.908], [2.096, 7.242, 5.429], [6.136, 8.044, 7.95], [7.091, 1.838, 5.696], [6.246, 0.844, 18.231], [9.135, 4.276, 7.045], [0.604, 6.722, 5.916], [6.324, 7.329, 6.487], [3.176, 3.6, 8.681], [4.287, 0.849, 15.453], [0.783, 2.018, 11.95], [7.174, 2.358, 9.761], [7.843, 4.937, 9.063], [9.776, 2.42, 5.55], [7.433, 8.03, 10.289], [1.712, 8.366, 9.377], [1.421, 3.504, 6.716], [3.222, 7.095, 7.752], [9.448, 1.189, 10.205], [3.409, 7.758, 6.274], [8.639, 8.682, 7.881], [1.215, 7.961, 15.321], [4.869, 7.239, 5.765], [7.947, 9.339, 12.482], [10.0, 7.893, 5.651], [8.78, 8.806, 6.233], [2.217, 0.05, 10.988], [7.026, 10.352, 9.088], [6.269, 4.194, 11.265], [3.019, 1.723, 14.931], [3.698, 8.464, 11.11], [3.691, 2.031, 11.96], [5.224, 0.85, 7.105], [3.758, 9.966, 8.79], [2.27, 7.486, 14.147], [3.093, 4.363, 11.188], [0.204, 5.249, 5.296], [0.657, 6.54, 7.534], [2.854, 9.36, 10.037], [5.748, 2.313, 6.584], [8.11, 1.599, 13.002], [3.624, 2.403, 19.916], [6.24, 2.498, 20.051], [7.935, 2.443, 23.699], [1.391, 9.369, 16.113], [7.436, 5.814, 18.002], [4.816, 4.069, 19.603], [4.965, 7.647, 19.523], [3.384, 0.607, 18.108], [6.234, 4.156, 18.108], [2.685, 5.948, 23.692], [10.057, 7.726, 19.67], [10.376, 2.446, 23.642], [9.674, 2.592, 15.601], [7.937, 5.942, 23.694], [2.678, 9.447, 23.696], [10.33, 7.698, 21.685], [9.081, 7.695, 23.272], [3.902, 3.448, 17.677], [6.494, 9.443, 22.171], [0.966, 2.52, 19.893], [9.082, 0.692, 23.274], [0.991, 5.852, 19.98], [7.607, 4.189, 21.882], [3.707, 5.784, 19.456], [8.861, 4.08, 17.808], [3.828, 0.694, 23.272], [5.08, 0.693, 21.687], [7.61, 0.69, 21.886], [7.891, 2.915, 14.474], [5.081, 7.692, 21.685], [3.828, 7.696, 23.269], [3.831, 4.195, 23.273], [9.986, 0.678, 19.583], [6.191, 9.436, 19.948], [8.876, 8.961, 16.822], [1.245, 5.948, 22.166], [7.269, 9.59, 17.996], [6.194, 5.887, 20.006], [6.495, 5.942, 22.17], [7.608, 7.694, 21.884], [5.08, 4.193, 21.689], [10.332, 0.694, 21.686], [0.941, 9.524, 20.068], [10.377, 5.947, 23.639], [2.241, 6.136, 18.098], [0.81, 0.642, 18.062], [1.025, 4.273, 17.822], [2.358, 7.698, 21.877], [2.36, 0.697, 21.88], [3.696, 9.364, 19.893], [6.494, 2.44, 22.172], [7.483, 2.447, 18.282], [1.242, 9.447, 22.166], [1.862, 1.857, 16.102], [4.792, 0.652, 19.631], [10.372, 9.447, 23.641], [1.245, 2.446, 22.168], [2.683, 2.447, 23.697], [8.928, 2.444, 19.769], [8.95, 6.058, 19.459], [3.578, 5.481, 16.295], [3.74, 3.201, 14.558], [5.119, 9.443, 23.639], [9.082, 4.191, 23.269], [5.125, 2.443, 23.645], [5.127, 5.947, 23.645], [7.93, 9.443, 23.704], [2.359, 4.196, 21.882], [0.937, 7.726, 18.273], [10.164, 4.208, 19.51], [10.331, 4.192, 21.683], [2.323, 2.32, 18.233], [6.599, 7.63, 18.202], [10.201, 7.868, 14.761], [8.736, 4.797, 14.496], [7.631, 7.543, 14.857], [3.492, 7.793, 17.964], [8.905, 9.401, 19.504], [1.181, 4.459, 14.684], [2.265, 9.408, 18.408], [3.922, 5.668, 13.382], [0.836, 3.302, 9.827], [5.239, 4.073, 16.081], [4.563, 3.811, 12.372], [9.103, 6.371, 16.686], [10.331, 0.654, 16.141], [2.601, 5.549, 14.782], [4.068, 7.732, 12.899], [6.848, 2.64, 16.147], [7.351, 5.972, 13.962], [5.907, 9.48, 16.52], [9.251, 10.49, 14.61], [8.794, 0.874, 17.68], [2.258, 0.928, 13.707], [6.255, 4.157, 13.96], [10.227, 4.604, 16.045]]}, "structure_after_r2SCAN": {"cell_angstrom": [10.5, 10.5, 29.0], "elements": "Si Si O O O O Si Si O Si Si Si O O Si O O O O O Si Si Si O Si Si O O Si Si O Si O O O O O Si Si O O O O O O O O O O O Si O Si O O O Si O O O Si O O O O O O O O Si Si O O O O O Hf Hf Hf O O O Hf O O O O O Hf O Hf O Hf O O O O Hf O O Hf O Hf Hf Hf O O Hf Hf O Hf O O O O O Hf O O O O O Hf Hf Hf O Hf O Hf O O O O O O Hf O O O O O Hf O Hf O O O O O O O Zr O O Zr Zr O Zr Ti Zr O Ti O O O O O Zr", "tags": "111011101000100000101010100111110001000011100110010010100101111001100101112111111212122221212121122212221112112222121112212121122211112222221121111111111111111111111111", "positions_angstrom": [[2.258, 1.176, 11.945], [8.099, 1.116, 9.253], [1.828, 5.742, 9.631], [2.651, 1.291, 7.292], [6.596, 5.357, 15.809], [6.723, -0.012, 14.116], [5.427, 9.924, 14.926], [8.625, 1.405, 6.182], [4.589, 8.933, 13.966], [2.862, 2.906, 7.222], [1.826, 6.92, 8.575], [10.411, 3.842, 6.133], [6.124, 7.165, 12.426], [6.499, 3.457, 7.456], [7.624, 4.631, 7.5], [4.256, 3.054, 6.301], [7.015, 5.874, 6.676], [8.949, 10.359, 5.76], [8.356, 6.31, 12.236], [7.37, 8.236, 5.634], [8.141, -0.167, 13.336], [3.783, 0.12, 7.329], [2.183, 4.186, 9.841], [3.461, 9.398, 6.298], [9.053, 7.475, 15.489], [7.291, 8.768, 8.84], [8.755, 1.414, 7.826], [9.036, 3.564, 11.083], [10.256, 2.488, 10.738], [7.59, 3.837, 10.286], [1.456, 6.28, 15.862], [7.55, 7.654, 11.767], [2.096, 7.242, 5.429], [6.136, 8.044, 7.95], [7.091, 1.838, 5.696], [6.388, 0.571, 17.928], [9.135, 4.276, 7.045], [0.604, 6.722, 5.916], [6.324, 7.329, 6.487], [3.176, 3.6, 8.681], [4.438, 0.702, 15.194], [0.818, 1.981, 11.88], [7.188, 2.344, 9.745], [7.843, 4.937, 9.063], [9.776, 2.42, 5.55], [7.466, 7.904, 10.183], [1.662, 8.362, 9.332], [1.421, 3.504, 6.716], [3.222, 7.095, 7.752], [9.476, 1.157, 10.164], [3.409, 7.758, 6.274], [8.639, 8.682, 7.881], [1.318, 7.725, 15.026], [4.869, 7.239, 5.765], [8.107, 9.073, 12.341], [10.0, 7.893, 5.651], [8.78, 8.806, 6.233], [2.142, -0.049, 10.895], [7.026, 10.352, 9.088], [6.286, 4.208, 11.183], [3.136, 1.537, 14.707], [3.726, 8.377, 10.967], [3.711, 1.894, 11.752], [5.224, 0.85, 7.105], [3.758, 9.966, 8.79], [2.371, 7.255, 13.86], [3.022, 4.278, 11.206], [0.204, 5.249, 5.296], [0.657, 6.54, 7.534], [2.837, 9.308, 9.968], [5.748, 2.313, 6.584], [8.25, 1.345, 12.741], [3.743, 2.123, 19.632], [6.358, 2.228, 19.726], [8.052, 2.161, 23.366], [1.526, 9.123, 15.816], [7.55, 5.543, 17.718], [4.936, 3.79, 19.288], [5.073, 7.373, 19.191], [3.508, 0.343, 17.802], [6.353, 3.887, 17.802], [2.802, 5.666, 23.359], [10.177, 7.468, 19.339], [10.493, 2.164, 23.308], [9.803, 2.356, 15.307], [8.054, 5.66, 23.36], [2.795, 9.165, 23.363], [10.447, 7.417, 21.352], [9.198, 7.413, 22.938], [4.022, 3.178, 17.401], [6.611, 9.161, 21.838], [1.081, 2.241, 19.588], [9.199, 0.41, 22.94], [1.118, 5.576, 19.663], [7.724, 3.908, 21.549], [3.841, 5.516, 19.148], [8.969, 3.822, 17.506], [3.945, 0.412, 22.938], [5.197, 0.411, 21.354], [7.727, 0.409, 21.552], [8.002, 2.652, 14.212], [5.198, 7.41, 21.351], [3.945, 7.414, 22.935], [3.948, 3.913, 22.94], [10.102, 0.408, 19.263], [6.313, 9.16, 19.627], [8.984, 8.68, 16.537], [1.362, 5.666, 21.832], [7.384, 9.311, 17.684], [6.328, 5.606, 19.674], [6.612, 5.66, 21.837], [7.726, 7.412, 21.55], [5.197, 3.912, 21.355], [10.449, 0.412, 21.352], [1.062, 9.247, 19.743], [10.494, 5.665, 23.305], [2.369, 5.862, 17.794], [0.946, 0.368, 17.764], [1.132, 4.011, 17.516], [2.475, 7.416, 21.544], [2.477, 0.416, 21.547], [3.823, 9.086, 19.566], [6.611, 2.158, 21.838], [7.614, 2.181, 17.97], [1.359, 9.166, 21.833], [1.993, 1.664, 15.874], [4.916, 0.376, 19.305], [10.49, 9.166, 23.308], [1.362, 2.164, 21.835], [2.8, 2.165, 23.364], [9.054, 2.177, 19.463], [9.082, 5.79, 19.152], [3.67, 5.214, 16.052], [3.816, 3.016, 14.32], [5.236, 9.161, 23.306], [9.199, 3.91, 22.936], [5.242, 2.161, 23.312], [5.244, 5.665, 23.311], [8.047, 9.162, 23.371], [2.476, 3.914, 21.549], [1.065, 7.457, 17.96], [10.278, 3.946, 19.192], [10.448, 3.91, 21.35], [2.444, 2.054, 17.969], [6.718, 7.363, 17.892], [10.307, 7.614, 14.469], [8.804, 4.543, 14.245], [7.733, 7.269, 14.597], [3.617, 7.516, 17.646], [9.024, 9.136, 19.187], [1.282, 4.233, 14.375], [2.391, 9.135, 18.084], [4.11, 5.489, 13.25], [0.806, 3.303, 9.771], [5.357, 3.815, 15.813], [4.6, 3.649, 12.212], [9.236, 6.106, 16.398], [10.496, 0.45, 15.853], [2.708, 5.318, 14.529], [4.156, 7.556, 12.689], [6.981, 2.382, 15.884], [7.395, 5.698, 13.72], [5.984, 9.221, 16.238], [9.392, 10.256, 14.378], [8.943, 0.625, 17.365], [2.32, 0.755, 13.532], [6.34, 3.846, 13.756], [10.341, 4.351, 15.74]]}, "run_times": ["melt and quench of 2 cells with the learned potential PET-MAD, 64 runs (168 atoms): 2,771 to 4,837 s each on 4 vCPUs (AMD EPYC, Intel Xeon).", "r²SCAN relaxation, 128 runs (168 atoms): 106 to 725 s each on 16 vCPUs (AMD EPYC, Intel Xeon).", "HSE06 single point, 4 runs (168 atoms): 511 to 561 s each on 16 vCPUs (AMD EPYC)."]}